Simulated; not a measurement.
{"film": "amorphous InGaZnO₄ (cooled at 3 K/ps)", "defect": "an oxygen vacancy", "method": "Plane-wave PAW DFT in VASP 6.6.1, with the potentials In_d, Ga_d_GW, Zn, O and H, at 450 eV, in a periodic amorphous cell of about 72 metal atoms, made self-consistent at the one k-point (¼, ¼, ¼). Each run begins with a rough one in PBEsol, which in a charged cell gives a BRMIX warning, as it starts from neutral atoms. Every run is a single point at a structure that r²SCAN relaxed in our DFT code, in a cell that a learned potential had quenched. A defect's structure is a minimum from a search about one site. It needn't be the lowest there, nor its charge the stable one. The cell has one defect for about 100 O, and a uniform background cancels any charge. Its O are matched to the perfect film's by the least movement, which also names any vacant site, and a distance from the defect is from the nearest of that site and its H. The O K edge is the absorption of X-rays by one O's 1s electron, in the dipole approximation, as the mean of three polarisations. The cell is made self-consistent, without spin, with a whole 1s electron or half of one taken from that O and from the cell, in the meta-GGA r²SCAN or LAK. With that density held, the empty levels are found at four special k-points. A line's energy is its level, plus the cost in total energy of the whole hole in the same functional, plus one constant for each method, which puts crystalline ZnO's highest peak at 537.6 eV, the median of seven published spectra, which span 1.1 eV. Lines are Gaussians, 1 eV wide at half height, and there are no vibrations or excitations of a second electron. Everything is for 528 to 548 eV. The edge is where the cross-section first reaches 0.25 Mb, the mean energy is weighted by it, and a peak is a maximum that stands out by 3% of the highest. An initial-state shift is the depth of r²SCAN's 1s level with no hole, less the mean in the perfect cell. For that, the levels of the half of the atoms that lie furthest from the defect are aligned with the perfect cell's. The O is the hydroxyl's, or at a vacancy the one within 4 Å whose level the vacancy changes most, up or down. It's compared with the O at the same site of the perfect film. A film's spectrum would be the mean over all its O. The initial-state shifts aren't corrected for the charged defect's periodic images or background. In, Ga and Zn count as bonded to O within 2.65, 2.35 and 2.5 Å, and to H within 2.45, 2.2 and 2.25, and H to O within 1.3.", "film's_making": "The film is modelled by 8 cubic, periodic and stoichiometric cells of 168 atoms, with no surface and no hydrogen of their own. A learned potential cooled each from a melt, at 3 K/ps from 1,900 to 700 K, at no pressure. r²SCAN relaxed the cells to zero pressure, though a cube keeps a shear stress of about 1 GPa, and aged them: it put a vacancy (neutral, and +2) or a proton at each O, or a hydride beside each metal atom, relaxed, undid that and relaxed again, and kept any form that was over 0.04 eV lower with no O–O or metal–metal bond. A wider search can still find lower ones. A sputtered or ALD film isn't made so, and its structure may differ.", "known_errors": "At three sites in r²SCAN with a whole hole, a 3×3×3 mesh in place of the four k-points changed the cross-section by 1% on average, and moved the edge and peaks by at most 0.1 eV, though a faint peak can come or go. No larger cell was tried, and no second code has repeated a spectrum.", "lab_check": "Six measured peaks of crystalline β-Ga₂O₃, In₂O₃ and Mg(OH)₂ were compared with our nearest ones. On the scale that we had fixed beforehand, from the highest peaks of ZnO and MgO, r²SCAN's with a whole hole were 1.0 eV off on average, or 30% of the peaks' spacing, which misses our bar of 15%. That matched different peaks of MgO, so after seeing the spectra we set the scale here on ZnO alone. On it the miss is 0.5 eV (15%) with a whole hole in either functional, which is no fresh test. Half a hole does as well on the oxides, but gives no separate first peak in the hydroxide. The heights weren't checked, and we found no measured spectrum of a film like these or of a defect.", "series": "O K edges: oxygen vacancies in amorphous InGaZnO₄ (cooled at 3 K/ps)", "cell": {"name": "cell 2, site 106", "atoms_with_no_defect": "In24 Ga24 Zn24 O96", "side_Å": 12.95, "film's_density_g/cm³": 5.88}, "charge": "+2", "metals_about_the_vacant_site_in_the_perfect_film": "Ga2Zn", "atoms_within_4_Å_of_the_defect_or_described_below,_by_their_numbers_in_this_cell,_xyz_in_Å": "the vacant site: 0.00 0.00 0.00; O 164: 0.08 -0.22 1.70; Ga 39: 0.14 1.50 1.08; Zn 68: -1.01 -1.41 0.70; O 143: -0.83 -1.13 -1.27; Ga 29: -0.86 0.59 -1.70; O 81: 0.23 1.92 -0.69; O 138: -2.33 1.39 -0.97; O 100: -1.44 2.11 1.85; Zn 65: 0.12 -2.82 -1.54; O 117: 1.78 1.92 1.91; Zn 69: 1.62 -0.10 2.88; O 119: -0.79 -3.34 0.34; O 154: -2.78 -1.27 1.65; O 126: 1.96 -2.25 -1.92; O 129: -0.75 1.67 -3.19; Zn 63: 1.34 3.13 -1.63; O 88: 2.31 0.50 -3.08; In 22: -2.68 0.61 2.80; O 152: 1.64 -2.92 2.14", "about_this_form": ["A wider search in r²SCAN has since found a lower form at this site and charge.", "The perfect film here is a lower form of the cell, to which the search for this defect led."], "O": "atom 81", "is": "the most changed O within 4 Å", "neighbours_(and_how_many_O_each_metal_has)": "Ga at 1.83 Å (4 O), Zn at 1.89 Å (4 O), Ga at 2.00 Å (4 O), In at 2.65 Å (6 O)", "from_the_defect_Å": 2.06, "in_the_perfect_film": "Ga at 1.82 Å (4 O), Zn at 1.93 Å (5 O), In at 2.26 Å (6 O)", "moved_from_there_Å": 1.37, "initial-state_shift_in_r²SCAN_eV": 0.47, "of_which_the_change_from_the_perfect_film_eV": 0.6, "absorption_in_the_perfect_film": {"cross-section_in_Mb_at_every_0.5_eV_from_528_eV": {"r²SCAN, whole hole": "0.00 0.00 0.00 0.00 0.00 0.01 0.05 0.12 0.27 0.51 0.76 0.87 0.85 0.98 1.08 0.95 0.84 0.78 0.67 0.62 0.67 0.68 0.64 0.61 0.59 0.56 0.50 0.46 0.44 0.42 0.39 0.36 0.36 0.35 0.32 0.32 0.34 0.37 0.37 0.33 0.29", "r²SCAN, half a hole": "0.00 0.00 0.00 0.00 0.01 0.03 0.07 0.16 0.29 0.49 0.66 0.70 0.77 0.97 1.11 1.10 1.07 0.95 0.79 0.81 0.85 0.85 0.82 0.80 0.76 0.71 0.65 0.61 0.57 0.53 0.49 0.47 0.45 0.40 0.37 0.40 0.44 0.44 0.41 0.36 0.31", "LAK, whole hole": "0.00 0.00 0.00 0.00 0.00 0.02 0.05 0.13 0.28 0.50 0.74 0.83 0.81 0.96 1.07 0.96 0.84 0.74 0.61 0.58 0.66 0.67 0.63 0.60 0.58 0.55 0.50 0.45 0.42 0.40 0.37 0.35 0.35 0.34 0.31 0.31 0.34 0.37 0.36 0.33 0.28"}, "peaks_in_eV_(and_Mb)": {"r²SCAN, whole hole": "534.9 (1.09), 538.3 (0.69), 546.6 (0.38)", "r²SCAN, half a hole": "535.2 (1.12), 538.1 (0.86), 546.1 (0.44)", "LAK, whole hole": "535.0 (1.07), 538.3 (0.67), 546.6 (0.37)"}, "edge_eV": {"r²SCAN, whole hole": 531.95, "r²SCAN, half a hole": 531.86, "LAK, whole hole": 531.92}, "mean_energy_eV": {"r²SCAN, whole hole": 538.46, "r²SCAN, half a hole": 538.76, "LAK, whole hole": 538.45}}, "absorption_with_the_defect": {"cross-section_in_Mb_at_every_0.5_eV_from_528_eV": {"r²SCAN, whole hole": "0.00 0.00 0.00 0.00 0.00 0.00 0.01 0.04 0.11 0.24 0.44 0.73 1.08 1.22 1.21 1.10 0.91 0.81 0.78 0.78 0.72 0.68 0.63 0.55 0.51 0.45 0.38 0.33 0.32 0.32 0.33 0.37 0.38 0.36 0.35 0.36 0.36 0.37 0.40 0.41 0.42", "r²SCAN, half a hole": "0.00 0.00 0.00 0.00 0.00 0.01 0.03 0.07 0.14 0.24 0.36 0.54 0.77 1.06 1.22 1.17 1.10 1.05 1.06 1.02 0.95 0.90 0.81 0.76 0.70 0.59 0.49 0.44 0.42 0.40 0.42 0.45 0.44 0.40 0.40 0.39 0.41 0.43 0.42 0.44 0.45", "LAK, whole hole": "0.00 0.00 0.00 0.00 0.00 0.00 0.01 0.05 0.13 0.28 0.49 0.80 1.11 1.19 1.16 1.04 0.85 0.75 0.74 0.74 0.68 0.64 0.60 0.53 0.48 0.42 0.36 0.31 0.31 0.31 0.31 0.34 0.37 0.35 0.35 0.36 0.35 0.37 0.40 0.41 0.42"}, "peaks_in_eV_(and_Mb)": {"r²SCAN, whole hole": "534.6 (1.22), 543.9 (0.38)", "r²SCAN, half a hole": "535.0 (1.22), 543.6 (0.45)", "LAK, whole hole": "534.4 (1.19)"}, "edge_eV": {"r²SCAN, whole hole": 532.54, "r²SCAN, half a hole": 532.55, "LAK, whole hole": 532.42}, "mean_energy_eV": {"r²SCAN, whole hole": 538.61, "r²SCAN, half a hole": 538.91, "LAK, whole hole": 538.55}}, "change_from_the_perfect_film_eV": {"edge": {"r²SCAN, whole hole": 0.59, "r²SCAN, half a hole": 0.69, "LAK, whole hole": 0.49}, "mean energy": {"r²SCAN, whole hole": 0.15, "r²SCAN, half a hole": 0.15, "LAK, whole hole": 0.1}}, "run_times": ["r²SCAN ground state, with core levels and field gradients, in VASP, 2 runs (167 to 168 atoms): 559 to 1,188 s each on 16 vCPUs (AMD EPYC, Intel Xeon).", "r²SCAN single point with a core hole, and its absorption at that density, in VASP, 2 runs (167 to 168 atoms): 2,147 to 3,144 s each on 16 vCPUs (AMD EPYC, Intel Xeon).", "r²SCAN single point with half a core hole, and its absorption at that density, in VASP, 2 runs (167 to 168 atoms): 2,068 to 2,297 s each on 16 vCPUs (AMD EPYC, Intel Xeon).", "LAK single point with a core hole, and its absorption at that density, in VASP, 2 runs (167 to 168 atoms): 2,736 to 3,013 s each on 16 vCPUs (AMD EPYC).", "LAK ground state, with core levels and field gradients, in VASP, 2 runs (167 to 168 atoms): 636 to 890 s each on 16 vCPUs (AMD EPYC)."]}